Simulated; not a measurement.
{"formula": "C6H4Br2", "space_group": "P2_1/c", "property": "electric field gradients and quadrupole couplings", "method": {"name": "r²SCAN+rVV10", "program": "dft", "known_error": "In our tests on 74 crystals, 83 quadrupole couplings of various elements lay typically 10% from the measured ones, and within 25% four times in five, though small ones can be far off."}, "notes": ["The gradients are for atoms at rest. Vzz is the tensor's principal value of largest size. A coupling is the size of eQVzz/h, for the isotope's tabulated quadrupole moment Q (Stone, IAEA, INDC(NDS)-0833, 2021). A site's number counts its element's sites in the structure's order.", "Our tests had no ²H. Where water or a CH₃, NH₃ or NH₄ group turns, a measured coupling is an average, and can be far smaller.", "The remaining notes are on the crystal's structure and ground state.", "In a crystal of molecules, the gap in r²SCAN+rVV10 was typically 35 to 45% narrower than by G₀W₀ in our tests."], "structure": {"cell": {"a": 3.932, "b": 5.664, "c": 14.445, "beta": 98.88}, "sites": [["C", "4e", 0.0022, 0.0695, 0.0929], ["C", "4e", 0.1514, 0.6415, 0.5717], ["C", "4e", 0.1512, 0.7131, 0.4798], ["H", "4e", 0.003, 0.1232, 0.1649], ["H", "4e", 0.2689, 0.622, 0.9638], ["Br", "4e", 0.3626, 0.6616, 0.1708]], "relaxed_in": "r²SCAN+rVV10", "starting_structure": "a measured one from the Crystallography Open Database"}, "values": {"sites": {"C1": {"Vzz_1e21_V_per_m2": 2.63, "asymmetry": 0.18}, "C2": {"Vzz_1e21_V_per_m2": -3.4, "asymmetry": 0.7}, "C3": {"Vzz_1e21_V_per_m2": 2.57, "asymmetry": 0.16}, "H1": {"Vzz_1e21_V_per_m2": 2.84, "asymmetry": 0.07, "isotope": "2H", "quadrupole_coupling_size_MHz": 0.196, "highest_NQR_line_MHz": 0.151}, "H2": {"Vzz_1e21_V_per_m2": 2.87, "asymmetry": 0.07, "isotope": "2H", "quadrupole_coupling_size_MHz": 0.198, "highest_NQR_line_MHz": 0.152}, "Br": {"Vzz_1e21_V_per_m2": 73.4, "asymmetry": 0.06, "Vzz_axis": "towards a neighbouring C", "isotope": "79Br", "quadrupole_coupling_size_MHz": 548, "highest_NQR_line_MHz": 274}}}, "ground_state": {"method": "r²SCAN+rVV10", "program": "dft", "energy_above_hull_meV_per_atom": 175, "magnetic_order": "none"}, "notes_on_the_results": {"notes": ["Among the atoms of Br, Vzz lies along 2 different directions.", "By Löwdin's projections, Br's p orbital along the axis of Vzz holds 1.21 electrons, and the two across it 1.94 each on average. These counts move charge from anions to cations, so they compare only between sites with like neighbours, and to about 0.03 electron. In our tests such counts followed large changes of a gradient, but not always those of about 10%."]}, "run_times": {"this_property": ["r²SCAN+rVV10 single point with electric field gradients (24 atoms, 140 k-points): 8 s on 16 vCPUs (AMD EPYC).", "r²SCAN+rVV10 single point (24 atoms, 140 k-points): 13 s on 16 vCPUs (AMD EPYC).", "Together these used 5.6 vCPU-minutes."]}}